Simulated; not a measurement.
{"formula": "SrAg2GaGe", "space_group": "I4mm", "property": "optical response and colour of a metal", "method": {"name": "r²SCAN", "program": "dft", "known_error": "In our tests on 21 metals, its reflectance near 633 nm missed the measured one by 4 percentage points in the median, but by 19 to 28 in copper, TiN and AuAl₂, and in an earlier test by 38 in VN."}, "notes": ["The spectrum is that of independent particles, without local fields or spin–orbit coupling. The free electrons' damping isn't calculated, but taken as 0.1 eV. The transitions between bands are smeared by 0.1 eV, and their lifetimes, which would smooth peaks and dips, are left out.", "A reflectance is a flat surface's at normal incidence, and the colour is that of its mirror reflection in daylight. They and ε are means over polarisations. The film is free-standing and has that mean ε, and the sunlight is AM1.5G. The sphere is far smaller than the wavelength, and a value for a range is a mean over photon energy. The dip is the lowest clear local minimum from 390 to 750 nm, and its place is only rough.", "r²SCAN puts the filled d bands of Ag too high, so any transitions from them begin too low, in a true metal by some tenths of an eV.", "The lowest plasmon is taken as the first energy at which ε₁ rises through zero with an ε₂ under 2, or under 5 if that zero is sharp. The strongest peak of energy loss can lie far higher. Over 8 eV ε₁ often grazes zero, so the plasmon can be many eV wide, and another zero could have counted. Its energy hasn't been tested against measurement."], "structure": {"cell": {"a": 4.522, "c": 10.554}, "sites": [["Sr", "2a", 0, 0, 0], ["Ag", "4b", 0, 0.5, 0.247], ["Ga", "2a", 0, 0, 0.3795], ["Ge", "2a", 0, 0, 0.614]], "relaxed_in": "r²SCAN", "starting_structure": "a calculated one from the Open Quantum Materials Database"}, "values": {"unscreened_plasma_energy_of_free_electrons_eV": 5.5, "least_unscreened_plasma_energy_over_polarisations_eV": 4.69, "polarisation_of_plasmon_and_onset": "along c", "lowest_plasmon_eV": 12.44, "interband_onset_eV": null, "reflectance_percent": {"450 nm": 44, "550 nm": 54, "633 nm": 53, "650 nm": 54}, "permittivity_at_633_nm": {"ε1": -2.7, "ε2": 10}, "dip_in_reflectance": {"wavelength_nm": 460, "reflectance_percent": 43}, "interband_ε2": {"0.5 eV": 16, "0.75 eV": 23, "1 eV": 17, "1.25 eV": 14, "1.5 eV": 15, "2 eV": 10, "3 eV": 12, "5 eV": 5.8}, "plasmonic_quality_−ε1/ε2_at_633_nm": 0.26, "colour_CIELAB": {"L*": 78, "a*": -2, "b*": 8, "C*": 9}, "sunlight_absorbed_by_an_opaque_piece_percent": 42, "daylight_through_a_10_nm_film_percent": 40, "width_of_hyperbolic_range_eV": 0.0, "absorption_of_a_small_sphere_in_water_um2_per_um3": {"400 to 700 nm": 21, "700 to 1350 nm": 7.4}, "mean_interband_ε2_from_800_to_2500_nm": 17}, "ground_state": {"method": "r²SCAN", "program": "dft", "energy_above_hull_meV_per_atom": 30, "magnetic_order": "none"}, "notes_on_the_results": {"notes": ["The free electrons' plasma energy is 5.50 eV (4.7 across c and 6.8 along c). The plasmon is given for light polarised along c, where the crystal conducts best. That polarisation's ε₁ first rises through zero at 3.85 eV, but with an ε₂ of 4.1 that is too damped to count as a plasmon. With such a loss a zero counts only if its width is under a fifth of its energy, and this one's width is 0.97 eV. The lowest zero that is sharp, or has little loss, is the plasmon at 12.44 eV.", "Up to 8 eV, the mean ε₂ of the transitions between bands has local peaks of 25 at 0.8 eV and 12 at 3.0 eV. For light polarised along c, the ε₂ of the transitions between bands is already over 1 at 0.3 eV, the lowest energy that is looked at, so no onset is given. A clear window, in which it stays under 1 just above the plasmon, is looked for only where the plasmon lies under 5 eV.", "At 633 nm, by axis, ε is 3.2 + 11i across c and −14 + 8.6i along c. Depending on the polarisation, it reflects 40% across c and 78% along c, a contrast of 38 points.", "Between 0.5 and 5 eV, a small sphere of it in water absorbs with its most prominent peak at 3.68 eV, where its cross-section for each volume is 51 μm² per μm³ and ε is −1.2 + 4.1i for the polarisation that absorbs most. By 5 eV that cross-section has risen further, to 80. The sphere's plasmon needs ε₁ near −3.5 and a small ε₂.", "From 1.19 eV to 3.09 eV, ε₁ is negative for one polarisation and positive for another, and that is the widest of several such stretches. But to count as hyperbolic it has to be larger in size than ε₂ in both, and no such range is 0.05 eV wide. Within that stretch it comes nearest at 2.72 eV, where ε is 5.5 + 12i across c and −3.4 + 5.8i along c."]}, "run_times": {"this_property": ["r²SCAN single point with independent-particle optics (5 atoms, 576 k-points, 76 bands, k·p interpolation between the k-points): 58 s on 4 vCPUs (AMD EPYC)."]}}